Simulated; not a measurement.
{"formula": "La5CoIn2", "space_group": "Pbam", "property": "altermagnetism and spin splitting", "method": {"name": "r²SCAN", "program": "dft", "known_error": "Its classing of a given order agreed with a second analysis for all 137 antiferromagnets in our tests, so it is as sure as the calculated order and structure."}, "notes": ["The remaining notes are on the crystal's structure and ground state.", "r²SCAN puts the magnetic metals Cr, Fe and Co too low in energy beside many of their compounds, so one that has been made can seem unstable, most of all where that element is among its competing phases."], "caution": "Some of these results are doubtful; see the notes after them.", "structure": {"cell": {"a": 8.236, "b": 12.392, "c": 4.96}, "sites": [["La", "2a", 0, 0, 0], ["La", "4g", 0.1199, 0.3116, 0], ["La", "4h", 0.1862, 0.5692, 0.5], ["Co", "2c", 0, 0.5, 0], ["In", "4h", 0.0836, 0.8324, 0.5]], "relaxed_in": "r²SCAN", "starting_structure": "a calculated one from the Alexandria database"}, "values": {"is_altermagnet": false, "largest_spin_moment_within_a_sphere_μB": 0.44, "best_other_order_less_best_altermagnet_meV_per_magnetic_atom": -2.3}, "ground_state": {"method": "r²SCAN", "program": "dft", "energy_above_hull_meV_per_atom": 45, "magnetic_order": "antiferromagnetic"}, "notes_on_the_results": {"notes": ["In the calculated order, spins are opposed in all of the Co–Co pairs at 4.96 Å. The real crystal's pattern can be another.", "It isn't an altermagnet, since a translation takes one spin's atoms to the other's, which makes the two spins' bands the same at every k-point. Of the orders that were searched, the best altermagnet lies within 4 meV per Co of it, which is too close to rank. That compares the best order of each sort on the structure and k-points of the search's rougher runs, and so leaves out what each gains by relaxing.", "The remaining notes are on the crystal's structure and ground state.", "DFT often gives a metal weak moments that the real one lacks, so this one's may not be real."]}}